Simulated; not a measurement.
{"formula": "In2Ti6Si2O(PO4)12", "space_group": "R-3", "property": "band gap", "method": {"name": "HSE06, without phonons or spin–orbit coupling, but for the values that name the coupling", "program": "dft"}, "notes": ["Coordinates of k are in the reciprocal axes of the conventional cell."], "structure": {"cell": {"a": 8.499, "c": 44.765}, "sites": [["In", "6c", 0, 0, 0.3271], ["Ti", "6c", 0, 0, 0.1563], ["Ti", "6c", 0, 0, 0.2563], ["Ti", "6c", 0, 0, 0.4305], ["Si", "6c", 0, 0, 0.0357], ["P", "18f", 0.0013, 0.2859, 0.7928], ["P", "18f", 0.0008, 0.295, 0.6226], ["O", "3a", 0, 0, 0], ["O", "18f", 0.0005, 0.187, 0.4531], ["O", "18f", 0.0038, 0.1881, 0.5962], ["O", "18f", 0.0167, 0.184, 0.951], ["O", "18f", 0.0316, 0.2016, 0.7637], ["O", "18f", 0.0387, 0.1909, 0.2903], ["O", "18f", 0.0399, 0.2371, 0.6524], ["O", "18f", 0.0578, 0.8479, 0.8675], ["O", "18f", 0.061, 0.8531, 0.1823]], "relaxed_in": "r²SCAN", "starting_structure": "a calculated one from the Materials Project"}, "values": {"band_gap_eV": 4.49, "gap_type": "direct", "valence_top_at": "Γ", "conduction_bottom_at": "Γ", "least_direct_gap_eV": 4.49, "band_gap_with_spin_orbit_eV": 4.49}, "ground_state": {"method": "r²SCAN", "program": "dft", "energy_above_hull_meV_per_atom": 0, "band_gap_eV": 3.2, "magnetic_order": "none"}, "notes_on_the_results": {"notes": ["The valence bands are as high at the zone-boundary point k = (0, 0, 1.5), to within 0.01 eV.", "The conduction bands are as low at the zone-boundary point k = (0, 0.5, 1), to within 0.01 eV.", "Spin–orbit coupling doesn't change the gap in r²SCAN on this structure, and so is taken not to change HSE06's."], "on_the_method": {"known_error": "In our tests on 35 oxides of early transition metals to which it gave over 4 eV, HSE06's gap was always wider than the measured one, mostly an edge of absorption, by 1.0 eV on average."}}, "run_times": {"this_property": ["HSE06 single point with band energies (71 atoms, 16 k-points, bands at 5 k-points): 1.8 min on 32 vCPUs (Intel Xeon).", "r²SCAN+SOC single point with band energies (71 atoms, 16 k-points, with a search for the band edges over many further k-points): 47 s on 16 vCPUs (AMD EPYC).", "Together these used 71 vCPU-minutes.", "Of these, the runs added for a study of the band edges with spin–orbit coupling (methods run: r²SCAN+SOC) used 13 vCPU-minutes.", "A calculation may also rest on runs that weren't added for it."]}}